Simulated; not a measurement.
{"material": "amorphous SiO₂/largely crystalline HfO₂ with an oxide layer of 75% Sr and 25% Lu", "family": "dipole layers between amorphous silica and largely crystalline hafnia", "design": {"dopant": "Sr", "codopant": "Lu", "share": 25}, "added_cations_1e14_per_cm2": {"Lu": 1.81, "Sr": 5.44}, "method": "Learned potentials made this structure. NEP89 quenched the two films, and PET-MAD relaxed them, and then, with every mass set to 25 u, melted the middle of the stack at 5000 K, held it at 3200 K for 4.5 ps, cooled it to 1400 K in 9 ps and then to 100 K, and relaxed it. r²SCAN at 500 eV (PAW, Γ point, dipole correction) then relaxed it for up to 12 steps, towards 0.12 eV/Å. Atoms tagged 0 stayed where the potentials put them, and those tagged 2 moved as one body. The undoped stacks' and crystalline oxides' values were calculated beforehand in the DFT code, with the same PAW files. A threshold shift is the vacuum step of a blank, which is the same stack with a layer of HfO₂, less this stack's.", "check_against_measurements": "This method missed its check: for six elements, differences between mean shifts were 0.32 V off, where 0.25 was allowed and predicting no change gives 0.44. That supports a large change's direction, and not its size. The other quantities are unchecked. No measured shift was compared for Lu. Measured with Sr alone, in other stacks: the most negative of five caps of unknown dose (Kirsch et al., Applied Physics Letters, 2008), whose shifts were 0.25 to 0.6 V in size (Sivasubramani et al., VLSI Symposium 2007).", "limits": "There is no silicon channel, gate metal or fixed charge, and the layer was put at the interface by hand. The potentials have no explicit long-range electrostatics. PET-MAD's energies favour large dipoles more than r²SCAN's do, so it probably exaggerates differences between layers. The slab's free faces can set its gap. The melt's height is fixed by an assumed volume for each oxide, which the added thickness mostly repeats.", "note": "This is one small glass. Its step scatters from glass to glass by 0.6 to 1.2 V, depending on the layer, so only the mean of many is a prediction. A state's shares are as the DFT code divides it among the atoms, and another division would give other shares.", "zero_of_the_shifts": "The blank only adds HfO₂ to HfO₂, which should shift nothing, yet its vacuum step lies 0.26 ± 0.05 V from that of the stack with no layer, for an unknown cause. So the zero of these shifts is unsure by about that much, and those from the blank were mostly more negative than the measured ones.", "threshold_shift_of_all_cells_V": {"mean": -1.041, "standard_error": 0.085, "cells": 128, "mean_from_the_stack_with_no_layer": -0.776}, "r2SCAN": {"vacuum_step_hafnia_less_silica_eV": 0.286, "slab_gap_eV": 3.572, "highest_filled_state_shares": {"Si": 0.0, "O": 0.95, "Hf": 0.04, "Sr": 0.0, "Lu": 0.01}, "lowest_empty_state_shares": {"Si": 0.2, "O": 0.7, "Hf": 0.0, "Sr": 0.1, "Lu": 0.0}, "threshold_shift_V": -1.98, "largest_force_left_eV_per_angstrom": 0.085, "dopants": {"Lu": {"effective_coordination_number": 6.66, "oxygen_bond_angstrom": 2.295, "share_of_its_oxygens_on_Si": 0.42, "share_of_its_oxygens_on_Hf": 0.75}, "Sr": {"effective_coordination_number": 4.92, "oxygen_bond_angstrom": 2.477, "share_of_its_oxygens_on_Si": 0.5, "share_of_its_oxygens_on_Hf": 0.54}}, "Si_O_Si_bridges": 43, "oxygens_on_one_Si": 10, "O_O_bonds": 0}, "structure_from_the_learned_potentials": {"cell_angstrom": [10.5, 10.5, 29.0], "elements": "Si O O O O O Si O O O O O Si Si O Si O O O Si O O O Si O Si Si Si O O Si Si O Si Si Si O O O Si Si O Si O O Si O O O O O Si O Si O O O O Si O Si O Si O O O O O O O O O O O O O O O Hf Hf O O O O O Hf Hf Hf Hf O O O O O O O Hf O Hf Hf O Hf O Hf Hf O O O O O Hf O O O O O O Hf O O O Hf O O Hf Hf O Hf O O Hf O Hf Hf O Hf O O O O O O Hf Hf O Sr O Sr Sr O O O O O O Lu O Sr Sr Lu Sr", "tags": "11011111001111111000010010000111011000100000100000101010101000101110011111122212122121211121221121222221222111211212211212111112221221221112221111111111111111111", "positions_angstrom": [[0.589, 1.512, 11.702], [0.927, 4.866, 11.104], [5.498, 1.942, 7.76], [5.292, 7.832, 11.651], [7.224, 1.115, 11.575], [3.61, 8.289, 9.498], [2.637, 7.014, 9.33], [9.666, 9.211, 14.496], [8.62, 5.064, 6.66], [3.021, 6.167, 7.966], [6.053, 6.872, 14.03], [6.996, 5.876, 11.805], [4.822, 8.762, 10.434], [6.389, 2.376, 12.024], [0.136, 7.017, 15.173], [0.599, 5.759, 14.273], [6.74, 3.005, 13.483], [2.45, 4.68, 5.757], [6.457, 4.384, 7.989], [3.416, 8.642, 6.221], [3.221, 0.674, 7.4], [7.922, 5.698, 9.367], [1.993, 8.897, 7.017], [6.089, 3.212, 6.938], [3.328, 4.211, 12.317], [8.752, 9.887, 7.282], [2.376, 6.126, 6.452], [6.188, 8.374, 7.772], [5.011, 3.895, 5.934], [3.802, 1.777, 9.851], [2.323, 5.304, 11.876], [3.754, 1.131, 11.315], [9.232, 0.253, 5.983], [7.472, 4.81, 10.698], [10.191, 4.312, 11.939], [0.744, 7.982, 7.544], [3.233, 3.182, 7.753], [9.786, 8.64, 7.455], [1.106, 7.575, 9.083], [7.53, 5.58, 7.776], [8.826, 3.444, 6.561], [0.48, 1.343, 7.6], [0.002, 1.269, 6.041], [3.533, 9.895, 5.191], [2.89, 6.29, 10.722], [3.462, 3.5, 6.153], [7.404, 2.807, 6.09], [4.726, 8.61, 7.154], [8.807, 0.345, 8.602], [3.287, 2.171, 5.247], [1.841, 6.109, 13.271], [3.953, 1.818, 8.302], [10.334, 0.332, 12.54], [2.821, 0.724, 5.794], [0.162, 2.854, 12.519], [9.991, 2.781, 5.634], [6.411, 3.581, 10.84], [9.069, 2.975, 8.103], [6.529, 7.251, 12.545], [6.768, 6.92, 7.354], [9.789, 1.638, 8.66], [0.836, 6.633, 6.613], [10.013, 0.263, 14.215], [7.237, 9.408, 7.108], [4.33, 10.127, 11.127], [10.413, 1.59, 10.183], [8.874, 4.099, 11.093], [3.229, 7.18, 5.54], [1.272, 0.677, 5.28], [0.828, 0.386, 15.16], [2.175, 1.193, 11.727], [6.127, 8.778, 9.382], [6.886, 2.995, 16.79], [1.045, 4.247, 17.94], [8.975, 1.987, 20.166], [10.154, 5.42, 23.76], [2.097, 5.426, 23.799], [7.665, 3.678, 21.991], [0.567, 8.998, 16.126], [0.949, 0.171, 23.38], [6.472, 0.331, 17.882], [10.191, 3.67, 21.803], [2.098, 8.92, 23.799], [1.182, 5.431, 20.198], [4.898, 5.432, 23.741], [10.4, 0.158, 19.588], [3.529, 8.925, 22.265], [10.396, 3.689, 19.57], [2.498, 5.458, 18.684], [1.155, 7.042, 18.08], [4.9, 1.931, 23.743], [1.183, 9.004, 19.978], [10.191, 7.172, 21.803], [4.94, 7.177, 21.783], [0.899, 1.915, 19.419], [5.152, 5.332, 16.186], [8.782, 5.428, 22.287], [6.961, 9.051, 15.99], [8.781, 1.928, 22.287], [0.949, 7.173, 23.382], [7.667, 7.18, 21.992], [6.19, 0.18, 23.375], [4.899, 8.929, 23.739], [2.583, 8.915, 18.453], [0.95, 3.672, 23.382], [2.411, 0.172, 21.981], [4.939, 3.675, 21.786], [0.955, 10.117, 17.803], [3.749, 0.014, 18.057], [3.622, 3.806, 18.19], [6.191, 3.679, 23.374], [2.48, 8.587, 16.308], [6.584, 7.186, 17.903], [7.339, 5.43, 23.804], [3.87, 8.912, 20.131], [2.413, 3.675, 21.984], [10.154, 8.928, 23.759], [7.635, 9.062, 18.01], [8.199, 5.667, 15.989], [2.101, 1.921, 23.799], [6.247, 2.092, 19.66], [6.191, 7.18, 23.371], [3.879, 5.454, 20.224], [9.29, 5.725, 19.335], [5.332, 7.14, 19.591], [6.699, 5.054, 17.24], [8.952, 0.29, 18.134], [3.53, 1.924, 22.267], [7.342, 1.931, 23.809], [7.663, 0.181, 21.993], [4.843, 3.561, 19.726], [7.339, 8.931, 23.805], [3.529, 5.427, 22.267], [5.084, 0.219, 19.554], [2.41, 7.175, 21.98], [8.781, 8.93, 22.286], [9.066, 8.832, 19.996], [9.089, 3.527, 17.974], [3.788, 1.828, 20.188], [4.938, 0.178, 21.786], [10.159, 1.922, 23.756], [10.189, 0.168, 21.8], [10.476, 7.28, 19.787], [7.804, 1.962, 18.408], [4.784, 1.889, 12.29], [4.775, 7.708, 16.01], [9.331, 8.124, 17.113], [2.15, 1.928, 17.387], [8.436, 9.83, 11.084], [8.794, 1.193, 14.624], [3.804, 7.142, 18.256], [6.32, 8.971, 19.654], [0.598, 4.561, 15.333], [7.765, 8.25, 12.734], [9.862, 5.287, 13.208], [8.216, 7.701, 14.983], [6.18, 5.071, 19.228], [6.548, 0.896, 15.374], [8.802, 3.501, 14.86], [10.089, 5.693, 17.075], [4.972, 4.592, 13.917]]}, "structure_after_r2SCAN": {"cell_angstrom": [10.5, 10.5, 29.0], "elements": "Si O O O O O Si O O O O O Si Si O Si O O O Si O O O Si O Si Si Si O O Si Si O Si Si Si O O O Si Si O Si O O Si O O O O O Si O Si O O O O Si O Si O Si O O O O O O O O O O O O O O O Hf Hf O O O O O Hf Hf Hf Hf O O O O O O O Hf O Hf Hf O Hf O Hf Hf O O O O O Hf O O O O O O Hf O O O Hf O O Hf Hf O Hf O O Hf O Hf Hf O Hf O O O O O O Hf Hf O Sr O Sr Sr O O O O O O Lu O Sr Sr Lu Sr", "tags": "11011111001111111000010010000111011000100000100000101010101000101110011111122212122121211121221121222221222111211212211212111112221221221112221111111111111111111", "positions_angstrom": [[0.626, 1.397, 11.664], [1.011, 4.557, 10.99], [5.498, 1.942, 7.76], [5.342, 7.758, 11.613], [7.233, 0.781, 11.397], [3.625, 8.236, 9.509], [2.628, 6.99, 9.339], [9.818, 8.862, 14.233], [8.62, 5.064, 6.66], [3.021, 6.167, 7.966], [6.19, 6.667, 13.881], [6.744, 5.567, 11.626], [4.842, 8.721, 10.44], [6.541, 2.122, 11.85], [0.308, 6.709, 15.062], [0.708, 5.453, 14.157], [7.002, 2.827, 13.224], [2.45, 4.68, 5.757], [6.457, 4.384, 7.989], [3.416, 8.642, 6.221], [3.221, 0.674, 7.4], [7.965, 5.639, 9.342], [1.993, 8.897, 7.017], [6.089, 3.212, 6.938], [3.52, 3.987, 11.964], [8.752, 9.887, 7.282], [2.376, 6.126, 6.452], [6.188, 8.374, 7.772], [5.011, 3.895, 5.934], [3.824, 1.701, 9.84], [2.411, 5.04, 11.724], [3.796, 1.088, 11.317], [9.232, 0.253, 5.983], [7.481, 4.6, 10.57], [10.228, 4.147, 11.849], [0.744, 7.982, 7.544], [3.233, 3.182, 7.753], [9.786, 8.64, 7.455], [1.102, 7.576, 9.081], [7.53, 5.58, 7.776], [8.826, 3.444, 6.561], [0.48, 1.343, 7.6], [0.002, 1.269, 6.041], [3.533, 9.895, 5.191], [2.83, 6.227, 10.702], [3.462, 3.5, 6.153], [7.404, 2.807, 6.09], [4.726, 8.61, 7.154], [8.807, 0.345, 8.602], [3.287, 2.171, 5.247], [1.988, 5.717, 13.184], [3.953, 1.818, 8.302], [10.424, 0.124, 12.39], [2.821, 0.724, 5.794], [0.104, 2.686, 12.503], [9.991, 2.781, 5.634], [6.558, 3.256, 10.594], [9.069, 2.975, 8.103], [6.584, 7.013, 12.375], [6.768, 6.92, 7.354], [9.789, 1.638, 8.66], [0.836, 6.633, 6.613], [10.076, -0.056, 14.058], [7.237, 9.408, 7.108], [4.292, 10.051, 11.143], [10.478, 1.55, 10.141], [8.925, 4.007, 10.975], [3.229, 7.18, 5.54], [1.272, 0.677, 5.28], [0.87, 0.127, 15.007], [2.225, 1.17, 11.746], [6.129, 8.754, 9.368], [6.987, 2.681, 16.57], [1.169, 3.926, 17.752], [9.096, 1.686, 19.942], [10.284, 5.109, 23.542], [2.227, 5.115, 23.582], [7.796, 3.367, 21.774], [0.682, 8.692, 15.947], [1.079, -0.14, 23.162], [6.589, 0.024, 17.684], [10.322, 3.359, 21.585], [2.229, 8.609, 23.582], [1.313, 5.119, 19.995], [5.029, 5.121, 23.524], [10.511, -0.159, 19.384], [3.66, 8.614, 22.047], [10.518, 3.371, 19.372], [2.621, 5.148, 18.477], [1.278, 6.734, 17.877], [5.031, 1.62, 23.525], [1.308, 8.686, 19.786], [10.321, 6.861, 21.586], [5.07, 6.866, 21.565], [1.017, 1.596, 19.234], [5.252, 5.034, 15.921], [8.912, 5.117, 22.07], [7.092, 8.756, 15.776], [8.912, 1.617, 22.069], [1.08, 6.862, 23.164], [7.798, 6.869, 21.774], [6.32, -0.131, 23.157], [5.029, 8.618, 23.521], [2.706, 8.601, 18.257], [1.081, 3.361, 23.164], [2.541, -0.139, 21.764], [5.069, 3.364, 21.569], [1.069, 9.801, 17.621], [3.879, -0.311, 17.838], [3.766, 3.513, 17.955], [6.322, 3.368, 23.157], [2.591, 8.307, 16.086], [6.684, 6.872, 17.672], [7.469, 5.119, 23.586], [3.993, 8.598, 19.91], [2.544, 3.364, 21.767], [10.285, 8.617, 23.541], [7.752, 8.753, 17.81], [8.303, 5.346, 15.785], [2.231, 1.61, 23.582], [6.372, 1.789, 19.446], [6.322, 6.869, 23.154], [4.004, 5.146, 20.001], [9.42, 5.414, 19.124], [5.447, 6.824, 19.378], [6.773, 4.747, 17.006], [9.068, -0.014, 17.916], [3.661, 1.614, 22.05], [7.472, 1.62, 23.592], [7.794, -0.13, 21.775], [4.965, 3.25, 19.514], [7.469, 8.62, 23.588], [3.66, 5.116, 22.049], [5.207, -0.089, 19.346], [2.541, 6.864, 21.762], [8.912, 8.62, 22.068], [9.191, 8.523, 19.771], [9.22, 3.216, 17.744], [3.911, 1.518, 19.951], [5.068, -0.133, 21.568], [10.289, 1.611, 23.538], [10.32, -0.143, 21.583], [10.611, 6.974, 19.591], [7.929, 1.658, 18.202], [4.918, 1.766, 12.252], [4.884, 7.429, 15.826], [9.432, 7.81, 16.899], [2.277, 1.627, 17.242], [8.594, 9.562, 11.007], [8.796, 0.802, 14.423], [3.92, 6.832, 18.038], [6.441, 8.652, 19.44], [0.658, 4.211, 15.154], [7.946, 7.834, 12.435], [9.94, 5.159, 13.081], [8.338, 7.373, 14.797], [6.297, 4.754, 18.993], [6.57, 0.56, 15.24], [8.927, 3.125, 14.771], [10.182, 5.363, 16.925], [5.156, 4.347, 13.641]]}, "run_times": ["melt and quench of 2 cells with the learned potential PET-MAD, 64 runs (161 atoms): 2,335 to 5,266 s each on 4 vCPUs (AMD EPYC, Intel Xeon).", "r²SCAN relaxation, 128 runs (161 atoms): 110 to 1,275 s each on 16 vCPUs (AMD EPYC, Intel Xeon).", "HSE06 single point, 4 runs (161 atoms): 382 to 676 s each on 16 vCPUs (AMD EPYC)."]}